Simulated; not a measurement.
{"formula": "MnFe2Ir5", "space_group": "Pbam", "property": "altermagnetism and spin splitting", "method": {"name": "r²SCAN", "program": "The DFT code and BoltzTraP2 26.3.1", "known_error": "Its classing of a given order agreed with a second analysis for all 137 antiferromagnets in our tests, and r²SCAN overstated the largest splitting by 40% in the one metal that we set against photoemission (Yang et al., arXiv:2405.12575)."}, "notes": ["In the calculated order, spins are opposed in all of the Fe–Mn pairs at 2.77 Å and in all of the Fe–Fe pairs at 3.69 Å. The real crystal's pattern can be another.", "The remaining notes are on the crystal's structure and ground state.", "r²SCAN puts the magnetic metals Cr, Fe and Co too low in energy beside many of their compounds, so one that has been made can seem unstable, most of all where that element is among its competing phases.", "r²SCAN can give a metal moments that are too large, or that the real one lacks, and can choose the wrong order."], "structure": {"cell": {"a": 5.343, "b": 10.634, "c": 3.837}, "sites": [["Mn", "2a", 0, 0, 0], ["Fe", "4h", 0.2317, 0.3694, 0.5], ["Ir", "2c", 0, 0.5, 0], ["Ir", "4g", 0.0218, 0.7514, 0], ["Ir", "4h", 0.2319, 0.1201, 0.5]], "relaxed_in": "r²SCAN", "starting_structure": "a calculated one from the Alexandria database"}, "values": {"is_altermagnet": true, "largest_spin_moment_within_a_sphere_μB": 3.47, "wave_type": "d", "mean_splitting_in_the_top_1_eV_of_filled_states_eV": 0.037, "mean_splitting_in_the_bottom_1_eV_of_empty_states_eV": 0.036, "largest_splitting_in_those_filled_states_eV": 0.281, "largest_spin_polarisation_of_a_current_percent": 9, "is_clearly_below_other_sorts_of_order": null, "best_other_order_less_best_altermagnet_meV_per_magnetic_atom": 15}, "ground_state": {"method": "r²SCAN", "program": "dft", "energy_above_hull_meV_per_atom": 50, "magnetic_order": "antiferromagnetic"}, "notes_on_the_results": {"notes": ["It is an altermagnet, of d-wave type. No translation or inversion takes one spin's atoms to the other's, but a twofold screw rotation does. So the two spins' bands are split, with a sign that changes across two surfaces through Γ. Of the orders that were searched, the best that isn't an altermagnet lies 25 meV per Mn or Fe atom higher. That compares the best order of each sort on the structure and k-points of the search's rougher runs, and so leaves out what each gains by relaxing. An order that alternates from cell to cell is no altermagnet. For each of the 7 distinct ways to double the cell, the one that is most like this order was also run, with no atom moved from this order's own relaxed structure. The lowest of those, which alternates across the (010) planes, lies 15 meV per Mn or Fe atom higher. The energy that is given for the best other order counts the lowest of the doubled cells too.", "The splittings leave out spin–orbit coupling, and are between each band and the same band of the other spin at its k-point. A mean splitting is over a mesh of 1,009 k-points that is skewed to keep off the planes where symmetry allows no splitting. The largest splitting found in the top 1 eV of the filled states is 0.28 eV, between −0.06 and +0.22 eV from the Fermi level, at a point near k = (0.4, 0.34, 0.5). Bands are paired in order of energy, which understates a splitting where they cross. By BoltzTraP2, at 300 K and with one relaxation time for both spins, a current is polarised by up to 9%, one way roughly along [3 1 0] and the other way roughly along [3 −1 0]. Here k is in the reciprocal axes of the conventional cell."]}, "run_times": {"this_property": ["r²SCAN single point with band energies, 2 runs (16 atoms, 420 k-points, bands at 252 k-points, spin-polarised): 75 to 94 s each on 16 vCPUs (Intel Xeon).", "BoltzTraP2, band interpolation and Boltzmann transport for one spin (16 atoms, 16 bands, 259 irreducible k-points): 2 s on 16 vCPUs (AMD EPYC).", "r²SCAN single point, 8 runs (spin-polarised): from 21 s (16 atoms, 192 k-points) to 2.0 min (32 atoms, 96 k-points) on 16 vCPUs (Intel Xeon), summing to 10 min.", "Together these used 3.4 vCPU-hours."]}}